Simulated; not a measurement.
{"material": "amorphous Ga₇₈Si₂₂ oxide", "family": "amorphous oxide semiconductors", "design": {"base": "Ga", "second": "Si", "second_percent": 22, "third": null, "third_percent": 0, "fourth": null, "fourth_percent": 0}, "nominal_atomic_percent": {"Ga": 29.89, "O": 61.69, "Si": 8.43}, "method": "One cell of this glass, which learned potentials quenched from the melt and DFT then relaxed. One cell's values scatter about the glass's. Springs kept the hot anions from pairing. So fast a quench leaves more disorder than a real glass has, and the composition may really crystallise or unmix. VASP then calculated the cells in r²SCAN+rVV10 at one k-point, without spin. A cell counts as relaxed if no force is over 0.15 eV/Å. A learned potential proposes how the ions follow a strain or a field, and directions in which it slides are pinned. That can leave one cell's modulus a fifth too high. The moduli are Voigt's averages, an upper bound. Neighbours are counted within 1.32 times the cation's usual distance to its three nearest anions, and their means are over the cations. The mean bond length averages each kind of bond's median. The formation energy is from the elements' crystals and molecules, whose runs had their own cutoff and k-meshes, with no correction. The electrons' responses are plain r²SCAN's. The spectrum is of independent electrons on a finer mesh, with the empty bands raised by HSE06's shift. Tauc's line is fitted where α is 30,000 to 200,000 per cm, and no gap is given where it ends well below the cells' lowest transitions. The index is at 633 nm, from ε∞ in a finite field, with that spectrum's dispersion.", "check_against_measurements": {"summary": "Against measurements on dense films and bulk glasses of oxides and oxynitrides, this method's mean error, and its root-mean-square error in a change, were: density 1% low and 5% (45 cases); Young's modulus 18% low and 21% (29 cases); index 1% high and 3% (34 cases); dielectric constant κ 3% low and 37% (76 cases); Tauc gap 13% low and 23% (31 cases, and 1 with no value). Over amorphous materials of all sorts, they were 1% high and 2% for 50 bond lengths, and 1% high and 13% for 53 coordination numbers. No formation energy or thermal conductivity was compared.", "properties": {"density": {"bar": "met", "least_change_taken_as_resolved": "12%"}, "Young's modulus": {"bar": "missed, with an error in a change of 21% (23% among films), against a bar of 11% and 64% for predicting no change", "least_change_taken_as_resolved": "26%"}, "refractive index": {"bar": "missed, with an error in a change of 4.1% among films, against a bar of 3.5% and 19% for predicting no change", "least_change_taken_as_resolved": "7%"}, "dielectric constant κ": {"bar": "missed, with an error in a change of 37% (45% among films), against a bar of 15% and 90% for predicting no change", "least_change_taken_as_resolved": "57%"}, "mean bond length": {"bar": "missed, with an error in a change of 2.7% among films, against a bar of 2% and 22% for predicting no change", "least_change_taken_as_resolved": "4%"}, "mean coordination number": {"bar": "missed, with an error in a change of 13% (15% among films), against a bar of 10% and 69% for predicting no change", "least_change_taken_as_resolved": "17%"}}}, "atoms_in_the_cell": {"Ga": 30, "O": 61, "Si": 8}, "density_g_per_cm3": 4.325, "youngs_modulus_gpa": 94.794, "mean_coordination": 4.474, "mean_bond_length_angstrom": 1.843, "formation_energy_ev_per_atom": -2.214, "static_dielectric_constant": 8.479, "refractive_index": 1.752, "bulk_modulus_gpa": 83.957, "shear_modulus_gpa": 36.131, "electronic_dielectric_constant": 2.999, "hse06_gap_between_levels_at_gamma_ev": 3.934, "failures": [], "structure_from_the_learned_potential": {"cubic_cell_side_angstrom": 10.873, "positions_angstrom": {"Ga": [[6.81, 4.076, 0.209], [9.889, 9.562, 0.466], [0.868, 8.512, 5.476], [0.386, 10.815, 3.035], [7.833, 6.269, 1.998], [0.616, 7.298, 9.98], [9.555, 4.588, 9.314], [4.961, 0.303, 10.583], [7.407, 2.045, 4.706], [4.864, 5.209, 2.713], [4.051, 6.442, 5.707], [9.471, 4.3, 3.852], [0.973, 2.401, 1.267], [6.157, 2.806, 7.307], [6.86, 9.171, 8.977], [4.032, 2.147, 1.658], [0.003, 2.038, 9.153], [1.016, 2.984, 6.118], [6.079, 8.034, 4.202], [10.785, 6.971, 2.454], [4.054, 2.94, 4.745], [8.001, 1.317, 10.088], [5.849, 5.812, 8.33], [2.0, 10.86, 0.355], [2.874, 0.231, 5.127], [8.755, 1.156, 2.329], [1.626, 5.4, 4.896], [8.931, 8.734, 3.596], [8.986, 1.541, 7.262], [9.883, 9.486, 8.366]], "O": [[8.473, 2.996, 6.086], [1.068, 1.473, 10.495], [4.348, 5.887, 7.403], [7.59, 7.46, 3.299], [3.367, 4.708, 4.877], [5.141, 9.079, 8.32], [3.317, 10.079, 6.537], [4.488, 3.343, 2.931], [6.831, 4.61, 7.214], [7.642, 9.037, 4.995], [5.79, 2.658, 5.475], [0.749, 10.028, 1.4], [1.122, 6.734, 0.834], [1.687, 4.496, 6.932], [6.597, 10.757, 9.981], [2.483, 2.057, 5.391], [4.287, 0.809, 4.045], [8.603, 8.717, 9.807], [10.808, 9.059, 6.888], [5.009, 8.146, 5.816], [5.47, 4.481, 9.745], [1.408, 5.956, 3.081], [4.301, 2.275, 10.669], [8.298, 0.618, 5.769], [6.908, 0.766, 3.388], [0.226, 9.107, 9.885], [9.327, 2.764, 9.841], [8.019, 9.581, 7.54], [9.613, 0.454, 8.764], [3.425, 10.311, 10.359], [4.55, 2.598, 8.08], [10.872, 1.982, 7.236], [10.704, 1.689, 2.487], [7.967, 5.146, 10.139], [8.491, 2.767, 3.368], [7.412, 7.229, 0.545], [9.633, 8.234, 1.734], [7.093, 2.34, 0.492], [1.506, 4.082, 1.204], [5.36, 9.374, 3.193], [1.414, 10.182, 4.452], [2.417, 1.316, 1.799], [5.127, 6.396, 4.083], [7.4, 1.843, 8.23], [9.447, 10.513, 3.336], [8.921, 0.307, 0.658], [8.421, 5.278, 5.022], [6.512, 4.944, 1.849], [5.908, 10.53, 6.265], [9.808, 6.502, 9.852], [10.556, 7.894, 4.135], [5.063, 0.59, 1.597], [0.474, 4.018, 9.214], [3.598, 5.695, 1.501], [2.138, 7.09, 5.51], [1.6, 6.436, 8.77], [2.912, 4.203, 9.377], [0.284, 4.06, 4.732], [9.42, 5.006, 7.529], [7.044, 7.128, 8.816], [9.526, 5.501, 2.405]], "Si": [[7.476, 10.137, 6.13], [8.194, 6.952, 10.05], [5.443, 0.074, 3.115], [8.322, 4.601, 6.469], [4.773, 9.446, 6.81], [1.702, 4.863, 8.523], [4.261, 3.385, 9.444], [2.017, 5.543, 1.589]]}}, "structure_relaxed_by_dft": {"cubic_cell_side_angstrom": 10.813, "positions_angstrom": {"Ga": [[6.852, 3.996, 0.275], [9.822, 9.479, 0.46], [0.872, 8.491, 5.427], [0.297, 0.027, 3.008], [7.826, 6.277, 1.947], [0.664, 7.291, 9.91], [9.542, 4.578, 9.257], [4.884, 0.219, 10.511], [7.361, 2.031, 4.667], [4.879, 5.179, 2.71], [4.03, 6.386, 5.715], [9.396, 4.296, 3.81], [0.956, 2.414, 1.225], [6.114, 2.789, 7.26], [6.808, 9.095, 8.95], [3.954, 2.091, 1.665], [0.032, 2.025, 9.078], [0.995, 2.987, 6.063], [6.051, 7.973, 4.221], [10.757, 6.939, 2.428], [4.028, 2.915, 4.706], [7.997, 1.261, 10.003], [5.82, 5.755, 8.33], [1.927, 10.733, 0.353], [2.819, 0.231, 5.097], [8.559, 1.259, 2.172], [1.618, 5.386, 4.872], [8.872, 8.718, 3.561], [8.94, 1.546, 7.212], [9.823, 9.426, 8.321]], "O": [[8.439, 3.007, 6.05], [1.099, 1.456, 10.411], [4.298, 5.82, 7.423], [7.539, 7.441, 3.262], [3.356, 4.68, 4.856], [5.065, 9.046, 8.335], [3.243, 9.996, 6.507], [4.458, 3.323, 2.892], [6.8, 4.59, 7.188], [7.585, 8.985, 4.99], [5.754, 2.653, 5.437], [0.693, 9.933, 1.437], [1.158, 6.708, 0.815], [1.693, 4.489, 6.878], [6.554, 10.689, 9.939], [2.453, 2.052, 5.367], [4.233, 0.817, 4.019], [8.583, 8.668, 9.758], [10.733, 9.006, 6.843], [4.99, 8.08, 5.855], [5.509, 4.366, 9.726], [1.441, 5.921, 3.056], [4.3, 2.212, 10.621], [8.235, 0.619, 5.733], [6.83, 0.766, 3.344], [0.274, 9.099, 9.825], [9.294, 2.758, 9.778], [7.957, 9.537, 7.518], [9.552, 0.455, 8.713], [3.351, 10.16, 10.295], [4.504, 2.536, 8.031], [0.007, 1.961, 7.172], [10.553, 1.758, 2.402], [7.953, 5.115, 10.113], [8.382, 2.805, 3.334], [7.302, 7.214, 0.502], [9.54, 8.133, 1.694], [7.252, 2.268, 0.649], [1.663, 4.044, 1.186], [5.267, 9.291, 3.225], [1.34, 10.168, 4.42], [2.339, 1.259, 1.823], [5.137, 6.326, 4.114], [7.351, 1.834, 8.202], [9.305, 10.507, 3.261], [8.883, 0.264, 0.596], [8.362, 5.301, 4.983], [6.531, 4.904, 1.869], [5.835, 10.485, 6.262], [9.787, 6.484, 9.806], [10.497, 7.858, 4.1], [4.992, 0.525, 1.577], [0.521, 4.005, 9.159], [3.657, 5.76, 1.49], [2.146, 7.073, 5.485], [1.647, 6.435, 8.696], [2.944, 4.197, 9.344], [0.262, 4.053, 4.691], [9.391, 5.034, 7.478], [7.029, 7.088, 8.74], [9.504, 5.46, 2.346]], "Si": [[7.404, 10.09, 6.114], [8.166, 6.918, 9.992], [5.379, 0.046, 3.099], [8.284, 4.615, 6.428], [4.706, 9.391, 6.814], [1.75, 4.858, 8.468], [4.257, 3.323, 9.405], [2.082, 5.541, 1.57]]}}, "run_times": ["melt and quench on the learned potential PET-MAD-S 1.6, 3 runs (99 atoms): 1,923 to 3,446 s each on 16 vCPUs (AMD EPYC, Intel Xeon).", "r²SCAN+rVV10 relaxation in VASP, 6 runs (99 to 102 atoms): 546 to 1,692 s each on 16 vCPUs (AMD EPYC, Intel Xeon).", "r²SCAN response to a field in VASP, 4 runs (99 to 102 atoms): 1,362 to 1,978 s each on 16 vCPUs (AMD EPYC, Intel Xeon).", "r²SCAN+rVV10 force constants in VASP, 4 runs (99 to 102 atoms): 1,032 to 1,287 s each on 16 vCPUs (AMD EPYC, Intel Xeon).", "r²SCAN+rVV10 elastic constants in VASP, 6 runs (99 to 102 atoms): 1,612 to 2,698 s each on 16 vCPUs (AMD EPYC, Intel Xeon).", "HSE06 levels in VASP, 4 runs (99 to 102 atoms): 199 to 315 s each on 16 vCPUs (AMD EPYC, Intel Xeon).", "r²SCAN optical spectrum in VASP, 4 runs (99 to 102 atoms): 1,307 to 1,880 s each on 16 vCPUs (AMD EPYC, Intel Xeon).", "melt and quench on the learned potential PET-MAD-S 1.6 (with VASP's single points, to correct its pressure), 3 runs (102 atoms): 2,881 to 4,160 s each on 16 vCPUs (AMD EPYC)."]}